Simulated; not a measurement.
{"title": "The residual resistivity of Al3Sc (L12) with Ta on sites of Sc, 2.9 for each 100 of all its sites, which is 12% of its Sc sites", "composition, at.%": {"Sc": 22.1, "Al": 75.0, "Ta": 2.9}, "the perfect crystal": "Al3Sc (L12), Pm-3m (221)", "series": ["The residual resistivity of Al3Sc (L12) with Ta on sites of Sc", "The residual resistivity of Al3Sc (L12) with defects, about 3 for each 100 of all the crystal's sites", "The residual resistivity of aluminides with Ta on sites of the other element, about 3 for each 100 of all the crystal's sites"], "method": "The Kubo–Greenwood formula, summed by our own script on the levels and velocities of plane-wave PAW DFT in VASP 6.6.1, in r²SCAN, PBEsol and LDA, all on structures that PBEsol relaxed at 400 eV on 2×2×2 k-points. Each method has one self-consistent run on each cell, on 8 other inequivalent k-points, at 400 eV, with a Gaussian smearing of 0.1 eV and the PBE PAW datasets Al, Sc_sv and Ta. The runs have no spin, and no moments were tried. A periodic cell conducts perfectly by itself, so each one's conductivity, as a mean over directions, was summed with an added scattering rate η of 0.1 to 0.5 eV (a Lorentzian's half width), and fitted to 1/(ρ + aη) + cη. The result is the cells' mean ρ, and the extrapolation is our own. The atoms are at rest, so it leaves out phonons, as well as grain boundaries, surfaces, spin–orbit coupling and localisation beyond the cell.", "structures found by": "Three supercells of different shapes each had 52 Sc and 156 Al sites. In each, 6 random Sc atoms were replaced by Ta. Each cell was shaken and relaxed on the learned potential PET-MAD, and PBEsol then relaxed its atoms and its cell. The disorder is frozen in, and wasn't annealed. We didn't calculate whether the crystal would hold so much, or would hold it in this form, so a real film may instead have other defects, clusters or a second phase.", "our tests": "We compared about 680 of our results with about 3 defects for each 100 sites, in PBEsol, with the dilute limit by another method and program, which they needn't match exactly. In hosts with ample carriers, about 530 defects with no spin gave a median of 0.99 times that limit, with four fifths between 0.78 and 1.22 times, and all between 0.3 and 2.5. Another 70 weak scatterers, whose limit is under 5 µΩ·cm, gave 0.8 to 2.3 times, and 34 that were run with spin 0.2 to 1.9. In semimetals and other hosts with few carriers, 46 gave 0.1 to 3.3 times. That leaves out the cases that we call unresolved and ten whose guests lay in another place, and no larger amount was compared. The functionals share these errors, so their spread is no bound on them.", "lab check": "This method narrowly passed its lab check on crystals. r²SCAN (or PBEsol, for three with moments) was off by a factor of 1.32 on average, where our limit for passing is 1.35, against the measured residual resistivities of 21 crystals with 2 to 26% of vacancies or solutes. It gave 0.6 to 1.3 times the measured value, but 3.5 times for one nitride whose perfect crystal is unstable. It put in the right order all ten pairs that differ only in amount, and whose measured values differ by over 20%. None had interstitials or exchanged atoms, and none was of NiAl, TiN, Ru, Mo, Rh or Ir.", "doubts": ["Some of these results are doubtful; see the notes after them."], "results": {"r²SCAN": {"the residual resistivity, in µΩ·cm": 13.9, "the same from each cell alone, µΩ·cm": [15.4, 10.6, 15.6], "the same from η of 0.2 to 0.6 eV, µΩ·cm": 16.6, "the same for the perfect crystal, which should give zero, µΩ·cm": 0.2, "states at the Fermi level, per eV and atom": 0.3, "the perfect crystal's states there": 0.29}, "PBEsol": {"the residual resistivity, in µΩ·cm": 13.8, "the same from each cell alone, µΩ·cm": [15.6, 11.0, 14.6], "the same from η of 0.2 to 0.6 eV, µΩ·cm": 16.6, "the same for the perfect crystal, which should give zero, µΩ·cm": 0.3, "states at the Fermi level, per eV and atom": 0.34, "the perfect crystal's states there": 0.31}, "LDA": {"the residual resistivity, in µΩ·cm": 13.6, "the same from each cell alone, µΩ·cm": [15.4, 10.9, 14.3], "the same from η of 0.2 to 0.6 eV, µΩ·cm": 16.5, "the same for the perfect crystal, which should give zero, µΩ·cm": 0.3, "states at the Fermi level, per eV and atom": 0.34, "the perfect crystal's states there": 0.31}}, "the methods' range, as % of their mean": 2, "the resistivity over the number of defects for each 100 of all the sites, µΩ·cm": {"r²SCAN": 4.8, "PBEsol": 4.8, "LDA": 4.7}, "each element's rough share of the states at the Fermi level within the atoms' spheres, in r²SCAN, %": {"Sc": 57, "Al": 29, "Ta": 14}, "the relaxed cells, in PBEsol": {"density, g/cm³": 3.52, "the perfect crystal's density, g/cm³": 3.09, "swelling over the perfect crystal with as many sites, % by volume (unsure by 0.5 points or more)": -1.3, "the largest principal strain of any cell against the perfect crystal, at equal volumes, % (unsure by up to 2 points)": 0.1, "rms move of the atoms from their sites, Å": 0.02, "shortest and typical distance from an atom of the first element to the nearest of the second, Å": {"Ta–Ta": [4.09, 5.14], "Ta–Sc": [3.99, 4.03], "Ta–Al": [2.8, 2.83], "Sc–Sc": [4.01, 4.04], "Sc–Al": [2.85, 2.86], "Al–Al": [2.78, 2.86]}}, "the first cell": {"vectors, Å": [[-0.001, 8.124, -12.183], [-0.002, 12.186, 8.122], [16.209, -0.003, -0.001]], "atoms, Å": [["Al", 16.2, 10.16, -10.15], ["Al", 2.02, 8.11, -10.15], ["Al", 2.02, 2.04, -0.02], ["Al", 0.02, 6.07, -2.07], ["Al", 2.02, 4.07, -2.1], ["Al", 2.05, 6.06, -4.07], ["Al", 16.2, 6.09, 2.02], ["Al", 2.03, 4.06, 2.03], ["Al", 2.02, 6.08, -0.05], ["Al", 0.0, 10.15, -6.09], ["Al", 2.04, 8.1, -6.06], ["Al", 2.02, 10.15, -8.11], ["Al", 16.21, 10.15, -2.03], ["Al", 2.04, 8.1, -2.07], ["Al", 2.03, 10.14, -4.06], ["Al", 16.2, 10.15, 2.02], ["Al", 2.02, 8.12, 2.02], ["Al", 2.02, 10.15, -0.01], ["Al", 16.2, 10.13, 6.11], ["Al", 2.0, 16.25, -6.07], ["Al", 2.02, 10.15, 4.07], ["Al", 16.2, 14.22, -6.08], ["Al", 2.02, 12.18, -6.09], ["Al", 2.02, 14.22, -8.12], ["Al", 16.2, 14.23, -2.04], ["Al", 2.02, 12.19, -2.03], ["Al", 2.0, 14.23, -4.06], ["Al", 0.0, 14.23, 2.04], ["Al", 2.02, 12.2, 2.03], ["Al", 2.02, 14.22, 0.02], ["Al", 0.0, 2.05, -2.05], ["Al", 2.02, 12.2, 6.09], ["Al", 2.01, 14.26, 4.06], ["Al", 0.0, 18.26, -2.04], ["Al", 2.0, 16.25, -2.04], ["Al", 2.0, 18.26, -4.06], ["Al", 0.02, 6.07, -6.06], ["Al", 2.02, 4.07, -6.03], ["Al", 2.02, 6.08, -8.09], ["Al", 4.04, 10.15, -10.16], ["Al", 6.07, 8.12, -10.15], ["Al", 6.07, 2.03, -0.01], ["Al", 4.04, 6.09, -2.1], ["Al", 6.06, 4.07, -2.05], ["Al", 6.04, 6.1, -4.06], ["Al", 4.05, 6.09, 2.02], ["Al", 6.07, 4.06, 2.03], ["Al", 6.07, 6.09, -0.02], ["Al", 4.05, 10.14, -6.08], ["Al", 6.06, 8.12, -6.07], ["Al", 6.07, 10.15, -8.11], ["Al", 4.05, 10.14, -2.04], ["Al", 6.06, 8.12, -2.05], ["Al", 6.07, 10.15, -4.06], ["Al", 4.04, 10.15, 2.03], ["Al", 6.07, 8.12, 2.02], ["Al", 6.07, 10.15, -0.01], ["Al", 4.04, 10.15, 6.09], ["Al", 6.08, 16.25, -6.09], ["Al", 6.07, 10.15, 4.06], ["Al", 4.04, 14.22, -6.09], ["Al", 6.07, 12.18, -6.09], ["Al", 6.07, 6.09, 4.06], ["Al", 4.04, 14.22, -2.03], ["Al", 6.07, 12.18, -2.03], ["Al", 6.08, 14.22, -4.06], ["Al", 4.04, 14.24, 2.05], ["Al", 6.07, 12.19, 2.03], ["Al", 6.07, 14.22, 0.01], ["Al", 4.04, 2.05, -2.05], ["Al", 6.07, 12.19, 6.09], ["Al", 6.07, 14.22, 4.06], ["Al", 4.04, 18.28, -2.03], ["Al", 6.07, 16.25, -2.02], ["Al", 6.07, 18.28, -4.06], ["Al", 4.04, 6.09, -6.03], ["Al", 6.06, 4.07, -6.08], ["Al", 6.07, 6.09, -8.1], ["Al", 8.11, 10.16, -10.15], ["Al", 10.13, 8.13, -10.15], ["Al", 10.13, 2.04, 0.01], ["Al", 8.09, 6.09, -2.04], ["Al", 10.13, 4.06, -2.04], ["Al", 10.13, 6.09, -4.06], ["Al", 8.11, 6.09, 2.03], ["Al", 10.15, 4.06, 2.05], ["Al", 10.13, 6.09, 0.01], ["Al", 8.11, 10.16, -6.09], ["Al", 10.13, 8.13, -6.09], ["Al", 10.15, 10.17, -8.12], ["Al", 8.11, 10.15, -2.03], ["Al", 10.14, 8.13, -2.03], ["Al", 10.14, 10.16, -4.06], ["Al", 8.11, 10.15, 2.03], ["Al", 10.14, 8.12, 2.03], ["Al", 10.15, 10.17, 0.0], ["Al", 8.11, 10.16, 6.09], ["Al", 10.14, 16.24, -6.09], ["Al", 10.14, 10.16, 4.05], ["Al", 8.11, 14.21, -6.09], ["Al", 10.15, 12.18, -6.1], ["Al", 10.15, 14.2, -8.12], ["Al", 8.11, 14.21, -2.03], ["Al", 10.15, 12.19, -2.02], ["Al", 10.13, 14.21, -4.06], ["Al", 8.1, 14.21, 2.03], ["Al", 10.15, 12.18, 2.01], ["Al", 10.15, 14.2, 0.0], ["Al", 8.1, 2.03, -2.03], ["Al", 10.13, 12.18, 6.09], ["Al", 10.13, 14.21, 4.05], ["Al", 8.1, 18.28, -2.02], ["Al", 10.13, 16.24, -2.03], ["Al", 10.13, 18.28, -4.06], ["Al", 8.08, 6.09, -6.09], ["Al", 10.13, 16.24, 2.03], ["Al", 10.13, 6.09, -8.12], ["Al", 12.16, 10.17, -10.13], ["Al", 14.19, 8.12, -10.15], ["Al", 14.19, 2.03, 0.01], ["Al", 12.16, 6.09, -2.03], ["Al", 14.19, 4.06, -2.05], ["Al", 14.19, 6.08, -4.06], ["Al", 12.16, 6.08, 2.05], ["Al", 14.17, 4.06, 2.05], ["Al", 14.19, 6.09, 0.0], ["Al", 12.16, 10.17, -6.11], ["Al", 14.19, 8.12, -6.09], ["Al", 14.17, 10.17, -8.12], ["Al", 12.16, 10.17, -2.02], ["Al", 14.18, 8.12, -2.03], ["Al", 14.18, 10.16, -4.06], ["Al", 12.16, 10.17, 2.01], ["Al", 14.18, 8.12, 2.02], ["Al", 14.17, 10.17, 0.0], ["Al", 12.17, 10.15, 6.09], ["Al", 14.19, 16.24, -6.08], ["Al", 14.19, 10.15, 4.06], ["Al", 12.16, 14.21, -6.11], ["Al", 14.17, 12.19, -6.1], ["Al", 14.17, 14.2, -8.12], ["Al", 12.16, 14.21, -2.02], ["Al", 14.17, 12.19, -2.02], ["Al", 14.19, 14.22, -4.06], ["Al", 12.16, 14.2, 2.01], ["Al", 14.17, 12.18, 2.01], ["Al", 14.18, 14.21, 0.0], ["Al", 12.16, 2.03, -2.03], ["Al", 14.19, 12.18, 6.09], ["Al", 14.19, 14.21, 4.05], ["Al", 12.17, 18.27, -2.03], ["Al", 14.2, 16.24, -2.04], ["Al", 14.2, 18.26, -4.06], ["Al", 12.16, 6.09, -6.09], ["Al", 14.19, 16.24, 2.03], ["Al", 14.19, 6.09, -8.12], ["Sc", 0.0, 0.02, -0.01], ["Sc", 0.0, 4.07, -0.01], ["Sc", 0.01, 8.11, -8.1], ["Sc", 16.2, 8.13, -4.06], ["Sc", 0.0, 8.11, -0.03], ["Sc", 16.2, 8.12, 4.05], ["Sc", 0.01, 12.19, -8.11], ["Sc", 16.2, 12.17, -4.06], ["Sc", 0.01, 12.2, 0.0], ["Sc", 16.21, 12.18, 4.06], ["Sc", 0.0, 16.25, 0.02], ["Sc", 4.03, 12.19, 8.11], ["Sc", 4.04, 4.07, -0.02], ["Sc", 4.04, 8.11, -8.11], ["Sc", 4.04, 8.11, -0.02], ["Sc", 4.04, 8.12, 4.07], ["Sc", 4.04, 12.18, -8.11], ["Sc", 4.04, 12.19, -4.06], ["Sc", 4.04, 12.19, 0.0], ["Sc", 4.04, 12.19, 4.07], ["Sc", 4.05, 16.25, -4.06], ["Sc", 4.03, 16.26, 0.01], ["Sc", 8.11, 0.01, 0.0], ["Sc", 8.1, 4.06, -4.07], ["Sc", 8.1, 4.07, -0.01], ["Sc", 8.1, 8.13, -8.11], ["Sc", 8.11, 8.13, -4.06], ["Sc", 8.1, 8.12, -0.01], ["Sc", 8.12, 8.12, 4.05], ["Sc", 8.1, 12.18, -8.12], ["Sc", 8.11, 12.18, -4.06], ["Sc", 8.09, 12.18, 0.0], ["Sc", 8.1, 12.19, 4.05], ["Sc", 8.11, 16.24, -4.06], ["Sc", 8.09, 16.25, 0.01], ["Sc", 12.17, 8.13, -12.17], ["Sc", 12.16, 4.05, -4.07], ["Sc", 12.17, 4.06, -0.01], ["Sc", 12.17, 8.12, -8.12], ["Sc", 12.17, 8.13, -4.06], ["Sc", 12.16, 8.11, 0.0], ["Sc", 12.17, 8.13, 4.06], ["Sc", 12.16, 12.19, -4.06], ["Sc", 12.17, 12.18, 4.06], ["Sc", 12.16, 16.23, -4.06], ["Sc", 12.17, 16.25, 0.0], ["Ta", 16.15, 4.04, -4.07], ["Ta", 16.19, 16.23, -4.06], ["Ta", 4.09, 4.03, -4.06], ["Ta", 4.06, 8.16, -4.06], ["Ta", 12.16, 12.2, -8.12], ["Ta", 12.17, 12.2, 0.0]]}, "notes_on_the_results": {"doubts": ["In PBEsol and LDA a higher range of η moves the value by over 20%."]}, "run_times": ["relaxations with the learned potential PET-MAD, and not DFT, 4 runs (208 atoms): 31 to 47 s each on 4 vCPUs (AMD EPYC, Intel Xeon).", "PBEsol relaxation, in VASP, 4 runs (208 atoms): 578 to 1,660 s each on 32 vCPUs (AMD EPYC, Intel Xeon).", "r²SCAN single point with optical matrix elements, in VASP, 6 runs (208 atoms): 1,644 to 3,289 s each on 32 vCPUs (AMD EPYC).", "PBEsol single point with optical matrix elements, in VASP, 6 runs (208 atoms): 1,026 to 2,054 s each on 32 vCPUs (AMD EPYC, Intel Xeon).", "LDA single point with optical matrix elements, in VASP, 6 runs (208 atoms): 794 to 2,230 s each on 32 vCPUs (AMD EPYC, Intel Xeon)."]}